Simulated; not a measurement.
{"formula": "C5H8N12O5", "space_group": "P-1", "property": "spin–orbit splittings at the band edges", "method": {"name": "r²SCAN with spin–orbit coupling", "program": "dft", "known_error": "In our tests on 11 semiconductors with no atom heavier than tellurium, r²SCAN's split-off energies were typically 5% under the measured ones (in Carrier and Wei, arXiv:cond-mat/0403409), while its gaps are usually too narrow, and its spin splittings have had only one test against measurement (Sakano et al., arXiv:1205.3005)."}, "notes": ["The bands, and so the gap, were made self-consistent with spin–orbit coupling, with no atom moved.", "The crystal has an inversion, which with time reversal keeps every level twofold, so no band's spins are split.", "Coordinates of k are in the reciprocal axes of the conventional cell.", "The remaining notes are on the crystal's structure and ground state.", "In a crystal of molecules, the gap in r²SCAN+rVV10 was typically 35 to 45% narrower than by G₀W₀ in our tests."], "structure": {"cell": {"a": 6.99, "b": 7.415, "c": 12.469, "alpha": 76.47, "beta": 72.37, "gamma": 66.78}, "sites": [["C", "2i", 0.037, 0.4346, 0.3536], ["C", "2i", 0.1625, 0.6292, 0.7154], ["C", "2i", 0.2574, 0.7462, 0.7464], ["C", "2i", 0.4301, 0.4854, 0.1502], ["C", "2i", 0.4296, 0.695, 0.8], ["H", "2i", 0.054, 0.2555, 0.9795], ["H", "2i", 0.1626, 0.976, 0.3772], ["H", "2i", 0.1989, 0.7293, 0.3971], ["H", "2i", 0.2171, 0.2926, 0.0462], ["H", "2i", 0.2444, 0.0613, 0.0316], ["H", "2i", 0.314, 0.221, 0.919], ["H", "2i", 0.3611, 0.8183, 0.2927], ["H", "2i", 0.3732, 0.8039, 0.4266], ["O", "2i", 0.0783, 0.3941, 0.7003], ["O", "2i", 0.2823, 0.1437, 0.4744], ["O", "2i", 0.2811, 0.0221, 0.7543], ["O", "2i", 0.4275, 0.3478, 0.4872], ["O", "2i", 0.4417, 0.0812, 0.1612], ["N", "2i", 0.0111, 0.7171, 0.6529], ["N", "2i", 0.1742, 0.4647, 0.3967], ["N", "2i", 0.1732, 0.9388, 0.7215], ["N", "2i", 0.1981, 0.6781, 0.0602], ["N", "2i", 0.2099, 0.4384, 0.7463], ["N", "2i", 0.206, 0.2078, 0.9947], ["N", "2i", 0.2718, 0.8339, 0.3743], ["N", "2i", 0.2809, 0.7853, 0.0895], ["N", "2i", 0.2875, 0.4882, 0.0972], ["N", "2i", 0.2969, 0.3091, 0.4548], ["N", "2i", 0.4278, 0.6682, 0.1468], ["N", "2i", 0.445, 0.8672, 0.8037]], "relaxed_in": "r²SCAN+rVV10", "starting_structure": "a measured one from the Crystallography Open Database"}, "values": {"r²SCAN_gap_without_the_coupling_eV": 3.03, "r²SCAN_gap_with_the_coupling_eV": 3.03, "valence_top_at": "near k = (0.5, 0, 0.08)", "conduction_bottom_at": "near k = (0, 0.42, −0.08)", "valence_spin_splitting_meV": 0, "valence_spin_splitting_coefficient_α_eV_Å": 0, "conduction_spin_splitting_meV": 0, "conduction_spin_splitting_coefficient_α_eV_Å": 0}, "ground_state": {"method": "r²SCAN+rVV10", "program": "dft", "energy_above_hull_meV_per_atom": 467, "magnetic_order": "none"}, "notes_on_the_results": {"notes": ["Without the coupling, neither edge is a threefold level that lies clear of the other bands, so no split-off energy is given.", "The remaining notes are on the crystal's structure and ground state.", "Its volume ends 6% smaller than in the measured structure from which it began. The calculation leaves out thermal and zero-point expansion."]}, "run_times": {"this_property": ["r²SCAN single point, 2 runs (60 atoms): 7 s (18 k-points) and 39 s (80 k-points) on 16 vCPUs.", "r²SCAN single point with band energies, 2 runs (60 atoms, 18 k-points): 19 s (bands at 89 k-points) and 30 s (bands at 74 k-points) on 16 vCPUs.", "r²SCAN+SOC single point with band energies (60 atoms, 18 k-points, with a search for the band edges over many further k-points): 26 s on 16 vCPUs (Intel Xeon).", "Together these used 32 vCPU-minutes."]}}